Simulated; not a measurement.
{"formula": "ScIrSi", "space_group": "P-62m", "property": "Mössbauer parameters", "of": {"nucleus": "193Ir"}, "method": {"name": "r²SCAN", "program": "dft", "known_error": "These runs use's own PAW data, which differ from the ground state's."}, "notes": ["Spin–orbit coupling is left out, which can move the gradients at and beside Ir. In our tests it moved some heavy elements' by next to nothing, and Bi's in Bi₂Se₃ by over half.", "The line was fitted to shifts from −2.26 to +0.26 mm/s, so one outside that range may be further off."], "caution": "The crystal's structure or ground state is in some doubt; see the notes after the results.", "values": {"sites": {"Ir": {"isomer_shift_mm_per_s": 0.31, "quadrupole_splitting_mm_per_s": 2.32, "Vzz_1e21_V_per_m2": 15.0, "asymmetry": 0.04, "Vzz_axis": "along c"}}}, "structure": {"cell": {"a": 6.538, "c": 3.805}, "sites": [["Sc", "3f", 0.4191, 0, 0], ["Ir", "3g", 0.753, 0, 0.5], ["Si", "1a", 0, 0, 0], ["Si", "2d", "1/3", "2/3", 0.5]], "relaxed_in": "r²SCAN", "starting_structure": "a calculated one from the Open Quantum Materials Database"}, "ground_state": {"method": "r²SCAN", "program": "dft", "energy_above_hull_meV_per_atom": 50, "magnetic_order": "none"}, "notes_on_the_results": {"notes": ["The parameters are for atoms at rest. Velocities are for the γ ray of 73 keV. The splitting has the sign of eQVzz, for the ground level's tabulated quadrupole moment Q of +751 mb (Stone, IAEA, INDC(NDS)-0833, 2021).", "By Löwdin's projections in the DFT code, Ir's d orbitals hold 8.07 electrons, and dxy + dx²−y² − (dxz + dyz)/2 − dz² is −0.17, with z along the axis of Vzz. These counts move charge from anions to cations, so they compare only between sites with like neighbours, and to about 0.03 electron. A positive imbalance makes Vzz more positive, but uneven p orbitals, which aren't counted, often outweigh it.", "The isomer shift is against Ir metal, from the density at the nucleus by a straight line that is fitted to the measured shifts of 7 sites. So few sites make the known error itself unsure, and five of them are complex ions, which we calculated in salts of our own choice.", "The remaining notes are on the crystal's structure and ground state.", "The crystal lies 50 meV per atom above another structure of this formula, one from the Materials Project in space group Pnma."]}, "run_times": {"this_property": ["r²SCAN single point with electric field gradients (9 atoms, 3,718 k-points): 90 s on 4 vCPUs (Intel Xeon).", "r²SCAN single point with electric field gradients on a coarser k-mesh as a check (9 atoms, 1,700 k-points): 73 s on 4 vCPUs (Intel Xeon).", "r²SCAN single point (9 atoms, 832 k-points): 64 s on 4 vCPUs (Intel Xeon).", "Together these used 15 vCPU-minutes."]}}